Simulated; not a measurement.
{"material": "amorphous Hf₈₄La₁₆ oxide", "family": "amorphous high-κ oxides", "design": {"base": "Hf", "second": "La", "second_percent": 16, "third": null, "third_percent": 0, "fourth": null, "fourth_percent": 0, "nitrogen": 0}, "nominal_atomic_percent": {"Hf": 28.77, "La": 5.48, "O": 65.75}, "method": "One cell of this glass, which learned potentials quenched from the melt and DFT then relaxed. One cell's values scatter about the glass's. Springs kept the hot anions from pairing. So fast a quench leaves more disorder than a real glass has, and the composition may really crystallise or unmix. VASP then calculated the cells in r²SCAN+rVV10 at one k-point, without spin. A cell counts as relaxed if no force is over 0.15 eV/Å. A learned potential proposes how the ions follow a strain or a field, and directions in which it slides are pinned. That can leave one cell's modulus a fifth too high. The moduli are Voigt's averages, an upper bound. Neighbours are counted within 1.32 times the cation's usual distance to its three nearest anions, and their means are over the cations. The mean bond length averages each kind of bond's median. The formation energy is from the elements' crystals and molecules, whose runs had their own cutoff and k-meshes, with no correction. The electrons' responses are plain r²SCAN's. The spectrum is of independent electrons on a finer mesh, with the empty bands raised by HSE06's shift. Tauc's line is fitted where α is 30,000 to 200,000 per cm, and no gap is given where it ends well below the cells' lowest transitions. The index is at 633 nm, from ε∞ in a finite field, with that spectrum's dispersion.", "check_against_measurements": {"summary": "Against measurements on dense films and bulk glasses of oxides and oxynitrides, this method's mean error, and its root-mean-square error in a change, were: density 1% low and 5% (45 cases); Young's modulus 18% low and 21% (29 cases); index 1% high and 3% (34 cases); dielectric constant κ 3% low and 37% (76 cases); Tauc gap 13% low and 23% (31 cases, and 1 with no value). Over amorphous materials of all sorts, they were 1% high and 2% for 50 bond lengths, and 1% high and 13% for 53 coordination numbers. No formation energy or thermal conductivity was compared.", "properties": {"density": {"bar": "met", "least_change_taken_as_resolved": "12%"}, "Young's modulus": {"bar": "missed, with an error in a change of 21% (23% among films), against a bar of 11% and 64% for predicting no change", "least_change_taken_as_resolved": "26%"}, "refractive index": {"bar": "missed, with an error in a change of 4.1% among films, against a bar of 3.5% and 19% for predicting no change", "least_change_taken_as_resolved": "7%"}, "dielectric constant κ": {"bar": "missed, with an error in a change of 37% (45% among films), against a bar of 15% and 90% for predicting no change", "least_change_taken_as_resolved": "57%"}, "Tauc gap": {"bar": "missed, with an error in a change of 23%, against a bar of 9% and 39% for predicting no change", "least_change_taken_as_resolved": "26%"}, "mean bond length": {"bar": "missed, with an error in a change of 2.7% among films, against a bar of 2% and 22% for predicting no change", "least_change_taken_as_resolved": "4%"}, "mean coordination number": {"bar": "missed, with an error in a change of 13% (15% among films), against a bar of 10% and 69% for predicting no change", "least_change_taken_as_resolved": "17%"}}}, "atoms_in_the_cell": {"Hf": 29, "La": 6, "O": 67}, "density_g_per_cm3": 8.67, "youngs_modulus_gpa": 139.41, "mean_coordination": 6.457, "mean_bond_length_angstrom": 2.186, "formation_energy_ev_per_atom": -3.741, "bulk_modulus_gpa": 134.596, "shear_modulus_gpa": 52.513, "failures": [], "structure_from_the_learned_potential": {"cubic_cell_side_angstrom": 11.171, "positions_angstrom": {"Hf": [[3.822, 2.433, 7.015], [4.401, 8.987, 9.193], [7.702, 6.728, 2.412], [7.698, 7.01, 9.617], [0.444, 1.56, 0.059], [2.011, 5.624, 4.734], [8.965, 9.369, 4.185], [10.679, 0.699, 2.876], [6.198, 1.688, 4.934], [9.158, 1.077, 5.942], [5.817, 9.376, 3.376], [3.439, 10.307, 0.749], [3.812, 1.591, 10.192], [1.198, 0.375, 8.386], [10.417, 6.16, 7.747], [1.633, 9.262, 3.828], [11.043, 5.481, 1.542], [6.048, 4.598, 10.854], [7.258, 1.576, 8.551], [5.8, 1.878, 1.751], [5.271, 4.841, 4.526], [1.198, 1.6, 5.391], [1.582, 8.008, 7.579], [9.846, 3.366, 9.243], [8.673, 3.087, 0.868], [7.772, 6.963, 5.76], [4.701, 5.799, 7.593], [3.708, 10.218, 6.188], [9.289, 9.502, 8.157]], "La": [[2.74, 3.342, 2.004], [7.369, 10.094, 0.113], [0.302, 8.905, 11.075], [3.621, 6.993, 1.608], [9.4, 4.176, 4.258], [1.984, 4.9, 9.748]], "O": [[6.188, 8.435, 9.907], [7.262, 6.283, 0.366], [3.49, 7.208, 8.306], [3.632, 5.125, 3.299], [8.138, 7.735, 7.65], [1.974, 7.28, 3.657], [9.127, 10.142, 6.209], [4.586, 10.826, 10.178], [0.573, 4.828, 3.433], [3.985, 9.594, 4.238], [1.941, 0.184, 10.617], [5.741, 7.323, 2.819], [2.106, 9.354, 1.873], [5.039, 2.83, 11.151], [10.542, 4.109, 0.058], [6.812, 3.728, 1.426], [2.409, 0.605, 6.652], [4.324, 5.419, 0.108], [7.823, 8.988, 2.385], [9.0, 0.191, 3.973], [1.15, 6.29, 6.443], [5.294, 2.953, 3.458], [3.711, 4.228, 8.167], [10.594, 7.303, 1.171], [5.368, 3.401, 5.979], [7.337, 1.154, 0.799], [8.975, 2.365, 7.699], [3.797, 5.734, 5.726], [11.096, 0.792, 6.802], [0.275, 1.982, 9.214], [10.952, 10.221, 9.067], [10.786, 11.054, 1.046], [9.459, 2.294, 2.41], [0.129, 4.434, 8.275], [5.013, 9.384, 7.323], [10.72, 8.194, 7.332], [1.382, 0.283, 3.935], [7.673, 3.283, 9.923], [4.612, 0.862, 5.844], [3.921, 1.073, 1.308], [6.157, 5.691, 9.059], [9.062, 5.061, 2.08], [2.245, 2.832, 11.0], [3.18, 8.562, 10.823], [8.003, 2.54, 4.927], [7.154, 5.465, 3.974], [9.266, 5.635, 6.196], [1.984, 9.074, 5.834], [7.052, 8.788, 4.95], [9.624, 1.852, 10.741], [2.507, 9.759, 8.272], [8.977, 7.266, 4.034], [5.17, 9.617, 1.461], [9.117, 5.567, 9.166], [0.853, 2.071, 1.994], [2.41, 3.187, 5.555], [1.792, 5.444, 0.933], [7.951, 10.956, 9.053], [10.857, 9.532, 3.526], [0.807, 7.009, 9.219], [6.17, 5.988, 6.217], [2.693, 1.871, 8.608], [8.984, 8.57, 10.075], [6.118, 0.367, 3.346], [7.173, 0.905, 6.626], [5.253, 1.872, 8.573], [10.597, 2.148, 4.733]]}}, "structure_relaxed_by_dft": {"cubic_cell_side_angstrom": 11.069, "positions_angstrom": {"Hf": [[3.834, 2.452, 6.985], [4.406, 8.922, 9.126], [7.818, 6.678, 2.318], [7.667, 6.896, 9.514], [0.395, 1.621, 0.094], [1.997, 5.542, 4.752], [8.911, 9.264, 4.192], [10.596, 0.597, 2.854], [6.127, 1.677, 4.891], [9.074, 1.052, 5.916], [5.783, 9.23, 3.351], [3.351, 10.222, 0.728], [3.733, 1.612, 10.122], [1.245, 0.41, 8.312], [10.43, 6.036, 7.592], [1.67, 9.175, 3.849], [10.882, 5.441, 1.513], [5.933, 4.574, 10.755], [7.222, 1.542, 8.526], [5.736, 1.824, 1.74], [5.272, 4.86, 4.428], [1.207, 1.616, 5.333], [1.44, 8.172, 7.661], [9.764, 3.371, 9.145], [8.533, 3.036, 0.852], [7.745, 6.838, 5.688], [4.625, 5.9, 7.485], [3.72, 10.097, 6.196], [9.258, 9.325, 8.058]], "La": [[2.759, 3.17, 2.158], [7.358, 9.965, 0.125], [0.232, 8.541, 0.047], [3.588, 7.004, 1.623], [9.335, 4.087, 4.197], [2.024, 4.994, 9.682]], "O": [[6.192, 8.362, 9.855], [7.186, 6.169, 0.35], [3.327, 7.19, 8.297], [3.582, 5.091, 3.224], [8.036, 7.655, 7.591], [1.943, 7.212, 3.677], [9.034, 10.048, 6.173], [4.599, 10.758, 10.109], [0.612, 4.77, 3.288], [3.931, 9.457, 4.231], [1.953, 0.276, 10.506], [5.758, 7.208, 2.806], [2.059, 9.228, 1.857], [4.924, 2.835, 0.035], [10.562, 3.984, 0.085], [6.691, 3.681, 1.443], [2.447, 0.718, 6.61], [4.144, 5.379, 0.081], [7.772, 8.94, 2.379], [8.896, 0.171, 3.953], [1.201, 6.26, 6.454], [5.175, 2.917, 3.413], [3.707, 4.287, 8.029], [9.885, 7.154, 1.327], [5.311, 3.383, 5.869], [7.208, 1.132, 0.659], [8.886, 2.359, 7.637], [3.804, 5.799, 5.604], [11.008, 0.762, 6.749], [0.229, 1.894, 9.138], [0.136, 9.743, 8.762], [10.69, 10.925, 0.977], [9.342, 2.147, 2.327], [0.224, 4.315, 8.177], [5.015, 9.055, 7.198], [10.535, 8.024, 7.034], [1.453, 0.274, 3.922], [7.55, 3.316, 9.855], [4.636, 0.807, 5.872], [3.849, 1.054, 1.351], [6.067, 5.686, 8.973], [8.947, 4.866, 2.019], [2.183, 2.911, 11.002], [3.094, 8.527, 10.665], [7.923, 2.504, 4.887], [7.189, 5.425, 3.935], [9.185, 5.465, 6.137], [1.91, 9.078, 5.868], [7.012, 8.672, 4.924], [9.472, 1.842, 10.583], [2.699, 9.826, 8.163], [9.009, 7.184, 4.026], [5.048, 9.45, 1.465], [9.102, 5.472, 9.073], [0.837, 2.005, 2.059], [2.359, 3.269, 5.382], [1.443, 6.215, 0.683], [8.006, 10.821, 8.95], [10.789, 9.483, 3.464], [0.643, 6.967, 9.138], [6.136, 5.888, 6.149], [2.63, 2.016, 8.56], [8.981, 8.458, 9.988], [6.057, 0.345, 3.298], [7.098, 0.9, 6.611], [5.2, 1.889, 8.512], [10.494, 2.084, 4.669]]}}, "run_times": ["melt and quench on the learned potential PET-MAD-S 1.6 (with VASP's single points, to correct its pressure), 6 runs (97 to 102 atoms): 6,612 to 7,772 s each on 4 vCPUs (AMD EPYC).", "r²SCAN+rVV10 relaxation in VASP, 6 runs (97 to 102 atoms): 569 to 2,387 s each on 16 vCPUs (AMD EPYC, Intel Xeon).", "r²SCAN response to a field in VASP, 4 runs (97 to 102 atoms): 2,082 to 3,278 s each on 16 vCPUs (AMD EPYC).", "r²SCAN+rVV10 force constants in VASP, 4 runs (97 to 102 atoms): 812 to 1,218 s each on 16 vCPUs (AMD EPYC).", "r²SCAN+rVV10 elastic constants in VASP, 6 runs (97 to 102 atoms): 1,247 to 2,516 s each on 16 vCPUs (AMD EPYC).", "HSE06 levels in VASP, 4 runs (97 to 102 atoms): 256 to 518 s each on 16 vCPUs (AMD EPYC, Intel Xeon).", "r²SCAN optical spectrum in VASP, 4 runs (97 to 102 atoms): 723 to 1,432 s each on 16 vCPUs (AMD EPYC, Intel Xeon)."]}